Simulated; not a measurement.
{"formula": "AgIn3P2Se2", "space_group": "P-4m2", "property": "quasiparticle band gap", "method": {"name": "G₀W₀ from r²SCAN with the DFT code's correction for the incomplete basis, without phonons or spin–orbit coupling, but for the values that name the coupling", "program": "The DFT code, with the basis correction from", "known_error": "In our tests on 29 compounds of Ag, G₀W₀ from r²SCAN with the basis correction and the self-energy's diagonal alone missed 16 measured band gaps by 0.2 eV on average (by 7% in the median) and by 0.4 at worst, and was too wide in 4 and too narrow in 12. It lay from 0.27 eV below to 0.70 eV above the 13 measured optical gaps, which excitons can lower, and differed from them by 9% in the median. Spin–orbit coupling was included in those tests."}, "notes": ["For the gap with spin–orbit coupling, each band edge is moved as the coupling moves it in r²SCAN."], "values": {"band_gap_eV": 1.04, "gap_type": "direct", "valence_top_at": "Γ", "conduction_bottom_at": "Γ", "least_direct_gap_eV": 1.04, "numerical_error_eV": 0.26, "quasiparticle_weight_at_valence_top": 0.72, "quasiparticle_weight_at_conduction_bottom": 0.75, "gap_between_the_same_states_in_r²SCAN_eV": 0.47, "gap_between_the_same_states_with_bare_exchange_eV": 6.3, "band_gap_with_spin_orbit_eV": 1.0, "least_direct_gap_with_spin_orbit_eV": 1.0}, "structure": {"cell": {"a": 4.175, "c": 12.172}, "sites": [["Ag", "1a", 0, 0, 0], ["In", "1d", 0, 0, 0.5], ["In", "2f", 0.5, 0.5, 0.2597], ["P", "2g", 0, 0.5, 0.3795], ["Se", "2g", 0, 0.5, 0.8686]], "relaxed_in": "r²SCAN+rVV10", "starting_structure": "a calculated one, made by putting other elements into a structure from the Materials Project or the Crystallography Open Database and relaxing it with the learned potential PET-OMat"}, "ground_state": {"method": "r²SCAN+rVV10", "program": "dft", "energy_above_hull_meV_per_atom": 12, "band_gap_eV": 0.44, "magnetic_order": "none"}, "notes_on_the_results": {"notes": ["G₀W₀ starts from r²SCAN without rVV10, whose gap on this structure is 0.47 eV.", "On 72 k-points, with the screening and the empty bands cut off at 100 eV, G₀W₀'s gap is an unconverged 0.77 eV between the final edge states. Extrapolating the mesh, from 36 and 72 points, changes that by +0.07 eV. The DFT code's own correction for the incomplete basis, taken from two further runs on that finer mesh, one without it and one with it and with the program's own choice of bands and screening cutoff, changes it by +0.20 eV. The numerical error is about ±0.26 eV, mostly from the basis. The basis's share of that error isn't measured for this crystal, but is taken as 40% of the correction, and at least 0.25 eV.", "The compact d levels of Ag converge very slowly with the basis in GW, so where they form a band edge, the gap rests on the DFT code's correction for that basis, and may be off by a few tenths of an eV.", "As is usual, this G₀W₀ takes only the self-energy's diagonal, and linearises the quasiparticle equation. The weights Z are from the runs without the basis correction.", "The DFT code gives the quasiparticle levels and their correction for the basis, and our own scripts extrapolate them in k-points and interpolate them onto a denser mesh of k-points."]}, "run_times": {"this_property": ["G₀W₀@r²SCAN quasiparticle energies with their ground state (8 atoms, 36 k-points, 532 bands, 100 eV screening cutoff): 56 s on 4 vCPUs (AMD EPYC).", "G₀W₀@r²SCAN quasiparticle energies with their ground state (8 atoms, 72 k-points, 532 bands, 100 eV screening cutoff): 39 s on 16 vCPUs (AMD EPYC).", "r²SCAN+rVV10 single point with band energies (8 atoms, 128 k-points, bands at 15 k-points): 11 s on 4 vCPUs (Intel Xeon 6975P-C).", "G₀W₀@r²SCAN quasiparticle energies without the basis correction, with their ground state (8 atoms, 72 k-points, 532 bands, 100 eV screening cutoff): 97 s on 4 vCPUs (Intel Xeon).", "G₀W₀@r²SCAN quasiparticle energies with the basis correction, with their ground state (8 atoms, 72 k-points, 320 bands, 100 eV screening cutoff): 96 s on 4 vCPUs (Intel Xeon).", "r²SCAN single point, 2 runs (8 atoms): 8 s (50 k-points) and 14 s (243 k-points) on 4 vCPUs (AMD EPYC).", "r²SCAN single point with band energies, 2 runs (8 atoms, 128 k-points): 12 s (bands at 3 k-points) and 20 s (bands at 78 k-points) on 4 vCPUs (AMD EPYC).", "r²SCAN+SOC single point with band energies (8 atoms, 100 k-points, with a search for the band edges over many further k-points): 25 s on 4 vCPUs (AMD EPYC 9R45).", "Together these used 33 vCPU-minutes."]}}